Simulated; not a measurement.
{"formula": "C22H12Cl2", "space_group": "P2_1/c", "property": "Bader charges", "method": {"name": "r²SCAN+rVV10, with Bader's analysis of the density", "program": "our DFT code", "known_error": "In our tests on over 100 crystals, our DFT code's and VASP's mean charges of an element differed by 0.01 e in the median, and by about 0.3 e at most, in perchlorates, where our DFT code's match a calculation with all the electrons."}, "notes": ["Sites are numbered by element in the order of the structure's list, and are given only where an element's atoms differ by 0.05 e or more.", "A Bader charge is not an oxidation state: in a salt it's usually smaller, and in an alloy it also counts how the atoms share the space.", "Our own script averages the atoms' charges, and gives any maximum of the density on a bond between two like atoms of a non-metal or metalloid to those atoms."], "caution": "The crystal's structure or ground state is in some doubt; see the notes after the results.", "structure": {"cell": {"a": 8.613, "b": 4.978, "c": 17.168, "beta": 97.62}, "sites": [["C", "4e", -0.0003, 0.0893, 0.1146], ["C", "4e", 0.0026, 0.7056, 0.9418], ["C", "4e", 0.1332, 0.5599, 0.6387], ["C", "4e", 0.1354, 0.5488, 0.9658], ["C", "4e", 0.1358, 0.7327, 0.1961], ["C", "4e", 0.139, 0.1537, 0.5228], ["C", "4e", 0.2692, 0.5892, 0.2185], ["C", "4e", 0.273, 0.1922, 0.0476], ["C", "4e", 0.2742, 0.5059, 0.6043], ["C", "4e", 0.4083, 0.643, 0.1847], ["C", "4e", 0.4106, 0.6606, 0.6295], ["H", "4e", 0.0289, 0.6906, 0.2211], ["H", "4e", 0.1065, 0.5469, 0.3603], ["H", "4e", 0.2707, 0.0699, 0.7618], ["H", "4e", 0.3792, 0.2309, 0.022], ["H", "4e", 0.4837, 0.1195, 0.8966], ["H", "4e", 0.5125, 0.5256, 0.2036], ["Cl", "4e", 0.3026, 0.6043, 0.9219]], "relaxed_in": "r²SCAN+rVV10", "starting_structure": "a measured one from the Crystallography Open Database"}, "values": {"mean_charges_e": {"C": -0.01, "H": 0.06, "Cl": -0.26}, "charges_of_unlike_sites_e": {"C1": -0.02, "C2": 0.03, "C3": -0.01, "C4": 0.05, "C5": -0.04, "C6": 0.03, "C7": -0.03, "C8": -0.02, "C9": -0.01, "C10": -0.04, "C11": -0.04}, "mean_basin_volumes_Å3": {"C": 10.2, "H": 6.8, "Cl": 29.2}}, "ground_state": {"method": "r²SCAN+rVV10", "program": "our DFT code", "energy_above_hull_meV_per_atom": 174, "magnetic_order": "none"}, "notes_on_the_results": {"notes": ["The remaining notes are on the crystal's structure and ground state.", "In our tests on crystals of molecules, so narrow a gap in r²SCAN+rVV10 was typically 25 to 40% narrower than HSE06's, which may itself be too narrow."]}, "run_times": {"this_property": ["Our DFT code, r²SCAN+rVV10 single point with Bader charges (72 atoms, 60 k-points): 27 s on 16 vCPUs (AMD EPYC)."]}}